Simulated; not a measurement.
{"material": "amorphous Lu₀.₆La₀.₄O₁.₅ on 4H-SiC", "family": "amorphous insulators on GaN and silicon carbide", "design": {"channel": "4H-SiC", "host": "Lu", "guest": "La", "share": 0.4, "nitrogen": 0}, "what": "one cell of amorphous Lu₀.₆La₀.₄O₁.₅", "formula": "La15Lu23O57", "method": "Quenched from the melt with the learned potential PET-MAD, which also gave the vibrations, and relaxed with its cell in r²SCAN (our DFT code). The gap with vibrations is from one snapshot, so its difference from the gap at rest is noisy. A gap is at Γ. It passes over one filled level for every 20 anions, and up to as many empty ones that are spread over fewer than ten atoms. The optical permittivity is from r²SCAN in VASP.", "check_against_measurements": {"summary": "Barriers for holes were compared with 18 photoemission values from three groups, mostly of simple oxides on GaN. A change of insulator within one group's values was 0.63 eV off, against 1.03 eV for predicting no change, but among the metal oxides alone it was hardly better than predicting no change. Barriers for electrons failed the same check (1.6 eV off, no better than no change), and oxynitrides, the interface's own dipole and the other properties are unchecked.", "properties": {"barrier for holes": {"bar": "missed, with an error in a change of 0.63 eV, where 0.5 was allowed and predicting no change gives 1.03", "least_change_taken_as_resolved": "0.65 eV"}}, "failed": {"barrier for electrons": "an error in a change of 1.63 eV, against a bar of 0.50 and 1.60 for predicting no change"}}, "known_limit": "Against 12 measured cases on GaN and SiC, ten of this method's conduction edges were within about 0.8 eV, as often high as low. MgO's was about 3 eV too low, and that of an oxide of Al and Ti 1.5 eV too high. So a change in the barrier for electrons between insulators was no better than predicting none.", "caveats": ["By our own rule, a cell is partly crystallised if its cations' strongest Bragg peak is over half a perfect crystal's. Glassy ones have 0.15 to 0.4 of it, and some lie between.", "The hybrid's gaps of these glasses can miss those of real films by about 2 eV either way. Silica's is 9.9 eV against a measured 8.9 (Afanas'ev and Stesmans, 2000), and MgO's barriers on GaN are 2.3 eV for holes and 0.1 for electrons, against a measured 1.2 and 2.8 (Supardan and colleagues, 2019)."], "quench_ps": 13.8, "partly_crystallised": false, "density_g_cm3": 7.899, "optical_permittivity_zz": 3.954, "gap_ev": {"r2scan": 3.645, "hse06": 4.751, "dielectric_dependent_pbe0": 5.51, "dielectric_dependent_pbe0_with_vibrations": 5.091}, "cations": {"La": {"anions_around": 6.467, "median_bond_angstrom": 2.475}, "Lu": {"anions_around": 6.087, "median_bond_angstrom": 2.242}}, "largest_force_left_ev_angstrom": 0.028, "structure_from_learned_potential": {"lattice_angstrom": [[11.346, 0.0, 0.0], [0.0, 11.346, 0.0], [0.0, 0.0, 11.346]], "sites_fractional": [["La", 0.4977, 0.1766, 0.2671], ["O", 0.8116, 0.7878, 0.8829], ["La", 0.8073, 0.6436, 0.0614], ["La", 0.3629, 0.6526, 0.7439], ["O", 0.6643, 0.7304, 0.4014], ["La", 0.5684, 0.9892, 0.7513], ["La", 0.9064, 0.9512, 0.9607], ["O", 0.6934, 0.5135, 0.1701], ["O", 0.8578, 0.1828, 0.4188], ["Lu", 0.6049, 0.3643, 0.5569], ["O", 0.1247, 0.6348, 0.8179], ["O", 0.2792, 0.2318, 0.152], ["O", 0.6561, 0.4862, 0.426], ["Lu", 0.8046, 0.184, 0.8], ["O", 0.2977, 0.8883, 0.4208], ["Lu", 0.4141, 0.3335, 0.7609], ["O", 0.4415, 0.0179, 0.1272], ["La", 0.1117, 0.4192, 0.7746], ["O", 0.8913, 0.9271, 0.1628], ["O", 0.3116, 0.6614, 0.5129], ["O", 0.3148, 0.1372, 0.3617], ["Lu", 0.5843, 0.4339, 0.0208], ["O", 0.4597, 0.1462, 0.7908], ["Lu", 0.946, 0.6952, 0.7654], ["Lu", 0.1818, 0.8265, 0.8839], ["Lu", 0.1036, 0.0914, 0.7862], ["O", 0.524, 0.01, 0.5302], ["Lu", 0.618, 0.97, 0.0675], ["O", 0.8952, 0.7041, 0.2589], ["O", 0.321, 0.7096, 0.9376], ["O", 0.1562, 0.2637, 0.4951], ["Lu", 0.771, 0.4691, 0.7822], ["O", 0.4184, 0.3571, 0.9528], ["O", 0.9486, 0.4919, 0.1236], ["La", 0.9337, 0.966, 0.5986], ["O", 0.5307, 0.7791, 0.6837], ["O", 0.9594, 0.1643, 0.6873], ["O", 0.288, 0.4654, 0.6968], ["Lu", 0.7563, 0.8406, 0.2806], ["Lu", 0.6511, 0.7268, 0.8193], ["O", 0.9641, 0.2347, 0.195], ["O", 0.1257, 0.4022, 0.9772], ["La", 0.4864, 0.8123, 0.4831], ["O", 0.2287, 0.2291, 0.778], ["O", 0.165, 0.4117, 0.3067], ["La", 0.2889, 0.4383, 0.4826], ["O", 0.5638, 0.4437, 0.7272], ["O", 0.6633, 0.5725, 0.9169], ["Lu", 0.4386, 0.7576, 0.0727], ["O", 0.5382, 0.8583, 0.9302], ["O", 0.0157, 0.9, 0.7953], ["O", 0.4567, 0.7522, 0.2743], ["La", 0.3033, 0.4384, 0.1259], ["O", 0.2615, 0.8179, 0.7095], ["O", 0.7597, 0.3149, 0.6598], ["O", 0.2502, 0.8204, 0.1679], ["O", 0.9815, 0.76, 0.5868], ["Lu", 0.0531, 0.8191, 0.2076], ["O", 0.7435, 0.048, 0.657], ["Lu", 0.0779, 0.5881, 0.0004], ["O", 0.7151, 0.0488, 0.9204], ["O", 0.9488, 0.4874, 0.6634], ["O", 0.3906, 0.5108, 0.3185], ["O", 0.6264, 0.24, 0.4125], ["Lu", 0.0299, 0.5455, 0.2832], ["Lu", 0.2849, 0.6844, 0.3076], ["O", 0.099, 0.0168, 0.2724], ["La", 0.9523, 0.3115, 0.5434], ["Lu", 0.9156, 0.0712, 0.2782], ["O", 0.1759, 0.5992, 0.1625], ["La", 0.3075, 0.1135, 0.5594], ["O", 0.7866, 0.3344, 0.9225], ["La", 0.7619, 0.3553, 0.2843], ["La", 0.8249, 0.6281, 0.4942], ["O", 0.2028, 0.008, 0.9276], ["O", 0.8398, 0.9456, 0.417], ["Lu", 0.1729, 0.8029, 0.5425], ["O", 0.6559, 0.7953, 0.1267], ["O", 0.4726, 0.5711, 0.1], ["O", 0.4228, 0.3018, 0.5649], ["O", 0.9673, 0.1565, 0.9175], ["O", 0.9166, 0.5527, 0.896], ["O", 0.6728, 0.0284, 0.2602], ["Lu", 0.1531, 0.2264, 0.2965], ["O", 0.137, 0.0036, 0.6008], ["O", 0.7673, 0.6434, 0.6918], ["O", 0.5952, 0.2971, 0.1524], ["Lu", 0.562, 0.5909, 0.2842], ["Lu", 0.6967, 0.0756, 0.4671], ["La", 0.3396, 0.1481, 0.9706], ["O", 0.0346, 0.7742, 0.0213], ["Lu", 0.2872, 0.9758, 0.2581], ["O", 0.9064, 0.4617, 0.398], ["O", 0.1078, 0.7139, 0.3665], ["Lu", 0.9547, 0.3204, 0.0265]]}, "structure_after_r2scan": {"lattice_angstrom": [[11.485, 0.013, -0.008], [0.013, 11.352, -0.116], [-0.008, -0.116, 11.32]], "sites_fractional": [["La", 0.4973, 0.1785, 0.2637], ["O", 0.8084, 0.7887, 0.8807], ["La", 0.807, 0.6416, 0.0633], ["La", 0.3603, 0.6562, 0.7408], ["O", 0.6639, 0.7333, 0.3999], ["La", 0.571, 0.9886, 0.7516], ["La", 0.9024, 0.9508, 0.9621], ["O", 0.6911, 0.5138, 0.1702], ["O", 0.8508, 0.1901, 0.4118], ["Lu", 0.6053, 0.3666, 0.5579], ["O", 0.1231, 0.6326, 0.8187], ["O", 0.284, 0.2362, 0.1508], ["O", 0.6552, 0.4888, 0.4271], ["Lu", 0.8062, 0.1824, 0.7987], ["O", 0.2987, 0.8972, 0.4307], ["Lu", 0.4149, 0.3316, 0.761], ["O", 0.44, 0.0131, 0.1258], ["La", 0.1149, 0.416, 0.7695], ["O", 0.8922, 0.9309, 0.1661], ["O", 0.3106, 0.6628, 0.5127], ["O", 0.3172, 0.1408, 0.3593], ["Lu", 0.583, 0.4343, 0.0191], ["O", 0.4583, 0.144, 0.7908], ["Lu", 0.9454, 0.6956, 0.7659], ["Lu", 0.1789, 0.8261, 0.8886], ["Lu", 0.1027, 0.0892, 0.7859], ["O", 0.5251, 0.011, 0.5345], ["Lu", 0.6177, 0.9686, 0.0683], ["O", 0.8973, 0.7061, 0.2599], ["O", 0.3213, 0.7133, 0.9363], ["O", 0.1563, 0.2672, 0.4941], ["Lu", 0.775, 0.4671, 0.7831], ["O", 0.4176, 0.3557, 0.9539], ["O", 0.9478, 0.4896, 0.1242], ["La", 0.9307, 0.9615, 0.6006], ["O", 0.5305, 0.7779, 0.6836], ["O", 0.9598, 0.1652, 0.6869], ["O", 0.2909, 0.4645, 0.6968], ["Lu", 0.7574, 0.844, 0.2823], ["Lu", 0.6501, 0.7224, 0.8208], ["O", 0.9749, 0.2333, 0.1952], ["O", 0.1231, 0.3994, 0.9732], ["La", 0.4864, 0.8157, 0.4841], ["O", 0.2296, 0.2245, 0.7739], ["O", 0.1667, 0.4155, 0.3069], ["La", 0.2933, 0.4357, 0.4815], ["O", 0.5639, 0.4404, 0.7325], ["O", 0.6656, 0.5702, 0.9179], ["Lu", 0.4356, 0.7608, 0.0728], ["O", 0.5389, 0.8568, 0.9312], ["O", 0.0143, 0.8973, 0.7979], ["O", 0.452, 0.7544, 0.2758], ["La", 0.3035, 0.4398, 0.1219], ["O", 0.2555, 0.8183, 0.7131], ["O", 0.7581, 0.3129, 0.6573], ["O", 0.2485, 0.8192, 0.1688], ["O", 0.9793, 0.7575, 0.5862], ["Lu", 0.0543, 0.8202, 0.2085], ["O", 0.7446, 0.0459, 0.6564], ["Lu", 0.0751, 0.5863, 0.9988], ["O", 0.7139, 0.0496, 0.9213], ["O", 0.948, 0.4804, 0.6672], ["O", 0.394, 0.5096, 0.317], ["O", 0.6242, 0.2426, 0.4105], ["Lu", 0.0293, 0.5462, 0.2831], ["Lu", 0.2839, 0.6801, 0.3065], ["O", 0.1045, 0.0162, 0.2749], ["La", 0.9507, 0.3101, 0.541], ["Lu", 0.9268, 0.0736, 0.2813], ["O", 0.1739, 0.5982, 0.1607], ["La", 0.3048, 0.1118, 0.5577], ["O", 0.7949, 0.3344, 0.921], ["La", 0.7598, 0.3563, 0.2838], ["La", 0.8198, 0.6286, 0.4929], ["O", 0.2018, 0.0089, 0.9278], ["O", 0.8422, 0.953, 0.4168], ["Lu", 0.1718, 0.8054, 0.5431], ["O", 0.6595, 0.796, 0.127], ["O", 0.4722, 0.5734, 0.0979], ["O", 0.425, 0.3009, 0.564], ["O", 0.9659, 0.1514, 0.9171], ["O", 0.9145, 0.5568, 0.8971], ["O", 0.6603, 0.0222, 0.2674], ["Lu", 0.1582, 0.23, 0.2928], ["O", 0.1331, 0.0014, 0.6019], ["O", 0.7675, 0.6406, 0.6916], ["O", 0.5981, 0.2955, 0.1481], ["Lu", 0.5617, 0.594, 0.2832], ["Lu", 0.6954, 0.0788, 0.464], ["La", 0.3402, 0.1446, 0.9693], ["O", 0.0334, 0.7744, 0.0224], ["Lu", 0.2904, 0.9724, 0.2623], ["O", 0.9064, 0.4636, 0.3975], ["O", 0.1109, 0.7183, 0.3662], ["Lu", 0.9592, 0.3168, 0.027]]}, "run_times": ["r²SCAN and HSE06 on the channel's crystal in our DFT code (8 atoms): 8 s on 16 vCPUs (Intel Xeon).", "melt, quench and vibrations of the glass with PET-MAD, 6 runs (95 atoms): 1,425 to 1,650 s each on 4 vCPUs (AMD EPYC).", "r²SCAN relaxation of the glass in our DFT code, 6 runs (95 atoms): 229 to 767 s each on 16 vCPUs (AMD EPYC, Intel Xeon).", "levels of the glass in our DFT code, once with HSE06 and twice with dielectric-dependent PBE0, 6 runs (95 atoms): 422 to 898 s each on 16 vCPUs (AMD EPYC).", "melt and quench of the insulator on the channel with PET-MAD, 10 runs (270 atoms): 1,257 to 2,794 s each on 16 vCPUs (AMD EPYC).", "r²SCAN relaxation of the stack in our DFT code, 10 runs (366 atoms): 261 to 1,275 s each on 16 vCPUs (AMD EPYC, Intel Xeon)."]}